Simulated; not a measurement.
{"formula": "HfZr3In2C2", "space_group": "P3m1", "property": "orbital make-up of the electronic states", "method": {"name": "r²SCAN, with Löwdin's projections of the states", "program": "our DFT code", "known_error": "In our tests on 61 crystals, our DFT code and VASP agreed within 0.05 eV on a centre and 1 point on a share nine times in ten, but another choice of orbitals often changes a share by 10 to 60% of itself, and typically moves a centre by 0.1 eV, or by 0.3 for an early metal's d and 0.7 for a metal's p."}, "notes": ["Our DFT code projects the states on free atoms' orbitals, made orthogonal by Löwdin's method, and our own script averages over energy, so counts and shares are approximate.", "A shell's centre is the mean energy of the middle 80% of its filled states, over all its element's atoms, and its marks are the means around their 10% and 90% points. Its count includes its share of the bonds, so a formally empty shell has one too.", "Energies are from the Fermi level, and states are counted down to −17 eV. A shell may have gaps between its marks, so its centre is a mean and needn't be a level. Weight in a distant band can pull a mark far out, and the centre too.", "Densities of states are of both spins, and are converged to about 5%, except beside narrow peaks and in dips. Those at the Fermi level are averaged over about 0.1 eV, so beside a steep edge they take in its tail.", "The rest of the states lies in shells that aren't named, such as most elements' outer s, or in no orbital, as between the atoms. Most metals' empty p shells aren't projected on, so their neighbours' counts and shares take in part of that weight.", "These states are calculated without spin–orbit coupling, which would split Hf 5d and In 5p."], "structure": {"cell": {"a": 3.351, "c": 14.979}, "sites": [["Hf", "1a", 0, 0, 0], ["Zr", "1a", 0, 0, 0.3341], ["Zr", "1b", "1/3", "2/3", 0.4996], ["Zr", "1b", "1/3", "2/3", 0.8364], ["In", "1a", 0, 0, 0.6683], ["In", "1b", "1/3", "2/3", 0.166], ["C", "1c", "2/3", "1/3", 0.4169], ["C", "1c", "2/3", "1/3", 0.9209]], "relaxed_in": "r²SCAN", "starting_structure": "a calculated one from the Open Quantum Materials Database"}, "values": {"filled_shells": {"Hf 5d": {"electrons_per_atom": 2.9, "centre_eV": null, "lower_mark_eV": null, "upper_mark_eV": -0.6}, "Zr 4d": {"electrons_per_atom": 2.9, "centre_eV": -2.37, "lower_mark_eV": null, "upper_mark_eV": -0.5}, "In 5s": {"electrons_per_atom": 1.2, "centre_eV": -5.2, "lower_mark_eV": -7.7, "upper_mark_eV": -2.2}, "In 5p": {"electrons_per_atom": 2.2, "centre_eV": -2.24, "lower_mark_eV": null, "upper_mark_eV": -0.7}, "C 2p": {"electrons_per_atom": 3.3, "centre_eV": -3.29, "lower_mark_eV": -4.6, "upper_mark_eV": -2.3}}, "states_at_the_fermi_level_per_eV_per_atom": 0.25, "mean_states_per_eV_per_atom_in_ranges_from_the_fermi_level": {"−1.5 to 0 eV": 0.64, "−0.3 to 0 eV": 0.3, "0 to 0.3 eV": 0.23, "0 to 1.5 eV": 0.36}, "shares_at_the_fermi_level_percent": {"Zr 4d": 61, "Hf 5d": 17, "In 5p": 12, "In 5s": 3, "C 2p": 3, "the rest": 4}, "states_at_the_fermi_level_per_eV_per_atom_of_its_element": {"Hf 5d": 0.35, "Zr 4d": 0.4, "In 5s": 0.031, "In 5p": 0.12, "C 2p": 0.029}}, "ground_state": {"method": "r²SCAN", "program": "our DFT code", "energy_above_hull_meV_per_atom": 1, "magnetic_order": "none"}, "notes_on_the_results": {"notes": ["Part of Hf 5d lies far down, among the s bands, which pull its lower mark down to −7.9 eV, and can pull its centre too, which comes out at −2.66 eV, so neither is given as a value.", "Part of Zr 4d lies far down, among the s bands, which pull its lower mark down to −7.0 eV, so that isn't given as a value.", "Part of In 5p lies far down, among the s bands, which pull its lower mark down to −6.3 eV, so that isn't given as a value.", "Within 1.5 eV of the Fermi level the density of states, per eV and atom and averaged over about 0.1 eV, is highest (0.92) at −1.35 eV. It stays above half of that from −1.73 to −0.43 eV, which reaches beyond those 1.5 eV. Within 1.5 eV of the Fermi level it is lowest (0.23) at +0.20 eV."]}, "run_times": {"this_property": ["Our DFT code, r²SCAN single point with density of states (8 atoms, 432 k-points, 2,645-point k-mesh for the density of states): 28 s on 16 vCPUs (AMD EPYC)."]}}